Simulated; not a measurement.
{"series": "A molecule parts over two of the surface's atoms (the etchant: HX; the proton's relay: none; the surface: bare bixbyite In₂O₃(111); the earlier steps: 1 × HX on one In; the atoms to which its halves are drawn: In and O)", "what_changes": "the halogen X", "about": "These values are gathered from the members' own records, and the series may have further members that aren't given here. A pair of members is compared in the methods that have both. The methods disagree on it if two put it in opposite orders, each by more than any stated margin, and it's otherwise too close to tell if one is within that margin. Signs are counted likewise. A percentage is null where the mean size is within the margin. Agreement between methods doesn't show that they're right.", "quantities": [{"quantity": "the adsorption energy, in eV", "methods_and_checks": ["Plane-wave PAW DFT on slabs in VASP 6.6.1, with no zero-point terms. A learned potential proposed the structures, r²SCAN+rVV10 converged them, and any other method is a single point on those. This sort of step hasn't been checked against measurements. Where 17 saddles from the same search were set against experiments, mostly for small molecules on silicon and metals, r²SCAN+rVV10's energy from the gas was off by 0.38 eV on average (70% of their mean size), and too low in 16. These checks, and any counts of repeated searches, are from calculations in our DFT code, another code. The quickest 26 of 28 steps that were searched afresh in both codes had the same sort of outcome, though in one a search found only a part of the path. Their r²SCAN+rVV10 barriers and other energies differed by a mean 0.018 eV (under 2%), and by at most 0.05 eV but for two reaction energies (0.13 and 0.28 eV), whose searches probably found different products. The other 2 weren't compared. RPBE has no dispersion term, so can put a state that dispersion binds, as it does a large adsorbed molecule, far too high. The methods' agreement is therefore also counted without it."], "members": [{"member": "F", "r²SCAN+rVV10": -1.17, "HSE06-D3(BJ)": -1.13, "rev-vdW-DF2": -0.98, "RPBE": -0.57}, {"member": "Cl", "note": "Its own record lists a doubt.", "r²SCAN+rVV10": -0.61, "HSE06-D3(BJ)": -0.59, "rev-vdW-DF2": -0.49, "RPBE": -0.02}], "agreement": {"margin": 0.03, "all methods but RPBE": {"on_each_member's_sign": {"agree": 2, "disagree": 0}, "on_each_pair's_order": {"agree": 1, "disagree": 0}}, "all methods": {"on_each_member's_sign": {"agree": 1, "disagree": 0, "too_close_to_tell": 1}, "on_each_pair's_order": {"agree": 1, "disagree": 0}}, "HSE06-D3(BJ) against r²SCAN+rVV10": {"on_each_member's_sign": {"agree": 2, "disagree": 0}, "on_each_pair's_order": {"agree": 1, "disagree": 0}, "mean_difference": 0.03, "mean_absolute_difference_as_percent_of_the_mean_size": 3.4, "mean_absolute_difference_in_changes_between_members_as_percent_of_their_mean_size": 3.6}, "rev-vdW-DF2 against r²SCAN+rVV10": {"on_each_member's_sign": {"agree": 2, "disagree": 0}, "on_each_pair's_order": {"agree": 1, "disagree": 0}, "mean_difference": 0.155, "mean_absolute_difference_as_percent_of_the_mean_size": 17.4, "mean_absolute_difference_in_changes_between_members_as_percent_of_their_mean_size": 12.5}, "RPBE against r²SCAN+rVV10": {"on_each_member's_sign": {"agree": 1, "disagree": 0, "too_close_to_tell": 1}, "on_each_pair's_order": {"agree": 1, "disagree": 0}, "mean_difference": 0.595, "mean_absolute_difference_as_percent_of_the_mean_size": 66.9, "mean_absolute_difference_in_changes_between_members_as_percent_of_their_mean_size": 1.8}}}]}